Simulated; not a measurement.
{"film": "amorphous In–Si oxide (In:Si = 14:1)", "defect": "an oxygen vacancy", "series": "Oxygen vacancies in amorphous In–Si oxide (In:Si = 14:1), from site to site", "method": "Plane-wave PAW DFT in our DFT code, at the one k-point (¼, ¼, ¼) and at the film's own fixed lattice. r²SCAN found the structures, with the middle of a smooth cutoff at 330 eV in the searches and then at 540 eV. HSE06, DD-PBE0 and HISS are single points at those structures, at 510 eV. DD-PBE0 has 1/ε∞ = 0.252 of exact exchange, by the film's calculated ε∞, and HISS is a double range-separated hybrid. An even number of electrons was relaxed without spin, and then tested for a lower magnetic state in r²SCAN, but in the hybrids only at saddles with a narrow gap. \"HSE06, relaxed\" is no single point, but has each structure converged again in HSE06. At each charge DFT relaxed starting structures about the site, and for a full shell that stayed there a learned potential proposed more. The lowest form at the site was taken, which needn't be the lowest in the cell. Where hops were searched, it then settled, step by step, into any lower minimum that it reaches with its electrons kept, either over less than 0.2 eV or, if that minimum is no hop away, by a way no higher than its lowest hop. Values are for the settled form unless they say otherwise. A vacancy lies at that O site of the perfect film which is left over when all O are matched to those by the least movement, so it can move while trapped electrons stay on some of the same metals. An ionised one often settles at another site, and its main level then includes that move. Annealing, which wasn't done, would let an ionised one find lower sites and the glass close up further about it, and so raise its levels. Where no other start held two electrons, some moved metals or an O by 1 to 3 Å to make room for them, and how fast such a form arises is unknown. A formation energy has the Fermi level at the conduction edge, counts O from ½O₂ and H from ½H₂ at rest, and has Kumagai and Oba's correction for a charge's images. A level (q/q′) is the Fermi level at which those charges tie. Levels are counted from the same method's conduction edge in the perfect cell, with its atoms at rest, so a negative one is in the gap and a positive one in the band. That edge is at Γ, from a 2×2×2 mesh. Electrons that spread over more than a quarter of the atoms are the band's, and give no value. Atoms' shares and charges, lengths and harmonic wavenumbers are r²SCAN's. A free energy adds the ideal gas and three modes for each atom that comes or goes, and no other change in the film's vibrations or edges. To see whether the glass itself had relaxed, each full shell's form was undone, with any missing O put back in the best of up to 25 holes. A form one hop away wasn't, and may include such a gain. It's the end of one of the lowest few hops, and others may end lower. A metal counts as bonded to O and to H within 2.65 and 2.45 Å for In and 2.15 and 1.95 Å for Si. A bond to O is broken or made if it passes that by 0.15 Å on both sides. Coordinates are in Å from the O, the vacant site, the H or the middle of two H.", "film's_making": "The film is modelled by 6 cubic and periodic cells of 152 atoms, with no surface and no hydrogen of their own. They're fully oxidised (In at +3, Si at +4), so no cation dopes them, and they have no carriers. A learned potential cooled each from a melt, at 30 K/ps from 1,900 to 700 K, at no pressure. Its cations began mixed at random, and cells so small can't show whether they would separate. 1 more of this film's cells was dropped for beginning to crystallise. r²SCAN relaxed the cells to zero pressure, though a cube keeps a shear stress, mostly of 1 to 2 GPa, and aged them: it put a vacancy (neutral, and +2) or a proton at each O, or a hydride beside each metal atom, relaxed, undid that and relaxed again, and kept forms that were over 0.04 eV lower with no O–O or metal–metal bond. A wider search can still find lower ones. A sputtered or ALD film isn't made so, and its structure may differ.", "known_errors": "A random sample of defects was repeated, across some tens of amorphous oxides of In or Sn with various other cations. At the same structures, 34 r²SCAN levels differed in VASP by 0.03 eV, and 70 formation energies by 0.05 (root mean squares; 2 and 4% of the gap). From each method's conduction edge, 136 levels lay on average 0.53 eV higher in r²SCAN than in the RPA with G₀W₀'s edge, and 0.38 higher in HSE06 (20 and 14% of G₀W₀'s gap). DD-PBE0's and HISS's differed from the RPA's by 2 and 4% of it (root mean squares), though their gaps are 19 and 23% wider. None of those was a one-electron level, or that of a hydroxyl's own search. The following tests are of the same methods in amorphous In–Ga–Zn oxides, and not in this film. At 34 sites r²SCAN's search was repeated with twice the effort and another seed. Of their 60 forms, 49 kept their energy within 0.05 eV. Seven came out lower, by up to 0.4 eV (about 30% of r²SCAN's gap), and four higher, by up to 0.75. Forms in five compositions were relaxed again in cells eight times as large, in r²SCAN at the lower cutoff and with no new search. Some bare vacancies then gave their electrons to the band, and fell by 0.4 to 1.5 eV (30% of r²SCAN's gap or more), so the small cell can hold forms that a film wouldn't. They were all three neutral ones whose filled level lay within 0.3 eV of the conduction edge, three of 13 from there to 0.7, and seven of nine at +1 within 0.6, but none of 13 deeper forms. With electrons kept at the defect, 39 levels moved by 0.05 eV (root mean square; 4% of that gap), and 81 formation energies by 0.06, but 20 others, in which more than five atoms move over 0.5 Å, by 0.18 (15%). Where the ionised vacancy barely stays at its site, how far it settles depends on the search. ", "lab_check": "Nothing that this method gives for defects in this film has been checked against measurements. Against six measured amorphous oxides with Sn or Mg, HSE06's gaps were on average 31% too narrow, and HISS's and DD-PBE0's 12 and 15% off (root mean squares). What follows is of the same method in oxides of In, Ga and Zn alone. We found no measured thermodynamic level or formation energy of this defect in an amorphous film, so those and their trends with composition are unchecked. In crystalline ZnO, each method makes the vacancy deep, with no stable +1 charge, as is observed. Its filled level's depth there was 32% (1.0 eV) less than its absorption peak's energy in HSE06, which misses our bar of 0.8 eV, and 9 to 11% less in DD-PBE0 and HISS. With no bar set, 53 neutral vacancies' filled levels in amorphous InGaZnO₄ were compared with the mean optical depths of states in two sorts of transistor, which were put down to vacancies only by comparison with DFT. On average HSE06's were 17 and 31% too shallow, DD-PBE0's 36 and 13% too deep, and HISS's within 15%. HSE06's gap of amorphous InGaZnO₄ is 21% under measured ones, and DD-PBE0's and HISS's are 8 to 9% over.", "cell": {"atoms": "In56 Si4 O92", "side_Å": 12.57, "film's_density_g/cm³": 6.66}, "site": "cell 3, site 89 (In2Si), an O that was chosen at random, apart from its cell's others, but its defect then led to a lower form of the cell, in which it needn't be a typical one", "that_O_in_the_perfect_film": {"its_metals_(and_how_many_O_each_has)": "Si at 1.63 Å (4 O), In at 2.13 Å (5 O), In at 2.20 Å (6 O)", "Bader_charge_e": -1.52, "electron's_potential_energy_over_the_mean_at_O_eV": -0.24, "atoms_within_3.5_Å_xyz": "O 0.00 0.00 0.00; Si -0.05 1.10 1.20; In 1.69 0.14 -1.28; In -1.74 -1.34 -0.19; O -0.70 2.45 0.58; O -0.93 0.44 2.43; O 1.48 1.22 1.82; O -0.37 -2.72 0.60; O 2.59 -1.31 0.09; O -2.86 0.58 -0.07; O 0.34 0.96 -2.78; O -1.17 -1.83 -2.22; O 2.52 1.93 -0.71; In 2.58 -0.62 2.10"}, "cell's_gap_eV": {"r²SCAN": 1.23, "HSE06": 2.18, "DD-PBE0": 2.89, "HISS": 3.13, "HSE06, relaxed": 2.25}, "calculated_static_permittivity_in_the_correction": 15.2, "charges": [{"charge": "+2", "starting_structures": "28, of which 11 went to another place or bonding", "has_settled_at_another_O_site": {"its_metals_(and_how_many_O_each_has)": "In at 2.07 Å (5 O), In at 2.15 Å (6 O), In at 2.21 Å (5 O), In at 2.32 Å (7 O)", "Bader_charge_e": -1.29, "electron's_potential_energy_over_the_mean_at_O_eV": 0.04}, "from_the_chosen_site_Å": 4.96, "film's_change": {"furthest_move": "O by 2.11 Å", "move_over_0.5_Å": "10 O and 1 Si", "bonds_broken": "9 In–O", "bonds_made": "8 In–O and 1 Si–O"}, "atoms_within_3.5_Å_xyz": "O -0.39 -1.18 -1.00; In 1.54 -0.84 0.33; O 1.14 1.53 0.79; In -1.94 0.27 -1.13; O 0.37 -1.12 1.99; In -0.46 0.99 2.18; O -1.99 1.45 0.62; In 1.37 1.74 -1.63; O 2.54 -0.01 -1.21; O -0.81 1.79 -2.09; Si -0.28 -2.82 -0.90; O 1.23 -2.96 -0.21; O -2.09 -0.31 2.59", "formation_energy_eV": {"r²SCAN": 2.12, "HSE06": 2.2, "DD-PBE0": 2.84, "HISS": 3.32, "HSE06, relaxed": 2.31}, "of_which_the_images'_correction_in_r²SCAN_eV": 0.26, "a_lower_form_one_hop_away": {"hop": "the vacancy moves", "barrier_in_r²SCAN_eV": 0.63, "formation_energy_eV": {"r²SCAN": 1.67, "HSE06": 1.77, "DD-PBE0": 2.41, "HISS": 2.95, "HSE06, relaxed": 1.89}}, "formation_energy_at_the_chosen_site,_before_it_settles_eV": {"r²SCAN": 2.71, "HSE06": 2.75, "DD-PBE0": 3.39, "HISS": 3.89, "HSE06, relaxed": 2.85}}, {"charge": "+1", "starting_structures": "4, of which 2 gave electrons to the conduction band", "trapped_electrons": {"of_the_highest_filled_level": "Si with 3 O has 27% (and gains 0.60 e), In with 5 O has 11% (and gains 0.20 e)", "closest_of_those_metals": "Si–In at 3.09 Å, against 3.18 in the perfect film"}, "film's_change": {"furthest_move": "O by 0.40 Å"}, "trapped_electrons'_Kohn–Sham_level_eV": {"r²SCAN": -0.58, "HSE06": -1.09, "DD-PBE0": -1.77, "HISS": -1.76, "HSE06, relaxed": -1.18}, "formation_energy_eV": {"r²SCAN": 4.93, "HSE06": 5.08, "DD-PBE0": 5.41, "HISS": 6.03, "HSE06, relaxed": 5.11}, "of_which_the_images'_correction_in_r²SCAN_eV": 0.1}, {"charge": "0", "starting_structures": "29, of which 8 gave electrons to the conduction band", "trapped_electrons": {"of_the_highest_filled_level": "Si with 3 O has 19% (and gains 0.84 e), In with 4 O has 16% (and gains 0.50 e)", "closest_of_those_metals": "Si–In at 2.63 Å, against 3.18 in the perfect film"}, "film's_change": {"furthest_move": "In by 0.45 Å"}, "atoms_within_3.5_Å_xyz": "Si 0.06 1.07 1.06; In 1.31 0.09 -1.04; O -0.91 0.23 2.08; In -1.88 -1.36 -0.19; O -0.67 2.42 0.50; O -0.43 -2.57 0.69; O 1.49 1.22 1.89; O 2.56 -1.33 0.16; O -2.84 0.57 -0.12; O 0.27 0.99 -2.77; O -1.25 -1.75 -2.22; O 2.54 1.78 -0.77; In 2.61 -0.63 2.15; O 1.96 -1.36 -2.52", "trapped_electrons'_Kohn–Sham_level_eV": {"r²SCAN": -0.62, "HSE06": -1.2, "DD-PBE0": -1.88, "HISS": -1.8, "HSE06, relaxed": -1.31}, "formation_energy_eV": {"r²SCAN": 4.71, "HSE06": 4.58, "DD-PBE0": 4.6, "HISS": 5.13, "HSE06, relaxed": 4.57}, "a_lower_form_one_hop_away": {"hop": "the vacancy moves", "barrier_in_r²SCAN_eV": 1.36, "formation_energy_eV": {"r²SCAN": 4.14, "HSE06": 3.94, "DD-PBE0": 4.01, "HISS": 4.62, "HSE06, relaxed": 3.92}}}], "level_(+2/0)_from_the_conduction_edge_eV": {"r²SCAN": 1.29, "HSE06": 1.19, "DD-PBE0": 0.88, "HISS": 0.9, "HSE06, relaxed": 1.13}, "that_level_with_the_lower_forms_one_hop_away_eV": {"r²SCAN": 1.23, "HSE06": 1.08, "DD-PBE0": 0.8, "HISS": 0.83, "HSE06, relaxed": 1.01}, "stable_charge_at_the_conduction_edge,_before_any_hop": {"r²SCAN": "+2", "HSE06": "+2", "DD-PBE0": "+2", "HISS": "+2", "HSE06, relaxed": "+2"}, "those_methods_agree_on_it": true, "levels_with_every_charge_at_the_chosen_site_eV": {"(+2/0)": {"r²SCAN": 1.0, "HSE06": 0.91, "DD-PBE0": 0.6, "HISS": 0.62, "HSE06, relaxed": 0.86}, "(+2/+1)": {"r²SCAN": 2.21, "HSE06": 2.32, "DD-PBE0": 2.01, "HISS": 2.14, "HSE06, relaxed": 2.26}, "(+1/0)": {"r²SCAN": -0.22, "HSE06": -0.49, "DD-PBE0": -0.81, "HISS": -0.91, "HSE06, relaxed": -0.54}}, "correlation_energy_U_there,_the_second_electron's_level_less_the_first's_eV": {"r²SCAN": -2.43, "HSE06": -2.82, "DD-PBE0": -2.82, "HISS": -3.05, "HSE06, relaxed": -2.8}, "notes": ["Adding this defect and undoing it lowered the cell by 0.32 eV in r²SCAN, so the search began again from the lower cell, in which the chosen O may have moved, and all values are counted from that.", "At charge +1, in r²SCAN, the highest filled level lies over the conduction edge or within 0.6 eV of it, so in a larger cell the band may take its electrons."], "note_on_the_runs": "A run of rough relaxations has up to four, with the time of all and the steps of the longest.", "run_times": ["rough r²SCAN relaxations of a search, in our DFT code, 89 runs (151 to 152 atoms): 63 to 2,231 s each on 4 vCPUs (AMD EPYC, Intel Xeon).", "relaxations with a learned potential, and not DFT, 5 runs (151 atoms): 4 to 14 s each on one shared H100.", "r²SCAN relaxation and single point, in our DFT code, 8 runs (151 to 152 atoms): 138 to 802 s each on 8 vCPUs (AMD EPYC, Intel Xeon).", "single points in HSE06, DD-PBE0, HISS, with the search for lower states, in our DFT code, 5 runs (151 to 152 atoms): 36 to 73 s each on one H100.", "HSE06 relaxation and single point, in our DFT code, 5 runs (151 to 152 atoms): 21 to 55 s each on one H100.", "the molecule O₂ in each method, in our DFT code (2 atoms): 72 s on one H200.", "r²SCAN force constants by finite differences, in our DFT code (152 atoms): 152 s on 8 vCPUs (AMD EPYC).", "single points in r²SCAN, HSE06, DD-PBE0, HISS, with the search for lower states, in our DFT code (152 atoms): 121 s on one H100.", "single points in HSE06, with the search for lower states, in our DFT code (152 atoms): 34 s on one H100."]}